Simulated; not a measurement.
{"step": "Al(CH3)2* → Al(CH3)* + CH3*", "face": "IrAl(110)", "about": "Part of a network of reactions for the thermal atomic layer deposition of IrAl on itself. The slab was cut from the crystal at rev-vdW-DF2's lattice (a = 3.006 Å), and is 6.5 Å thick, with its lowest 50% of atoms held and Al and Ir outermost. In rev-vdW-DF2 it had the lowest surface energy, by only 1 to 3%, of 8 endings of 5 low-index faces that aren't polar, each in its smallest cell, at chemical potentials midway between those of the film's equilibria with its two neighbouring solids. In rev-vdW-DF2's tests of this slab with Cl, CO and an adatom, a finer k-mesh than the energies' moved an energy of adsorption by up to 0.04 eV (2.2%), a wider cell (where the site was the same) by 0.02 eV (1.0%), and more held layers by 0.08 eV (4.1%), where the percentages are of those energies' mean size.", "method": "Plane-wave PAW DFT in our DFT code. rev-vdW-DF2 made the structures and vibrations, from starts that learned potentials proposed, and r²SCAN+rVV10, optB88-vdW and RPBE are single points on those structures. optB88-vdW is close kin to rev-vdW-DF2, so their agreement shows little, and RPBE has no dispersion, so it binds large fragments too weakly. A star marks what is adsorbed. Each fragment is alone in its cell on a clean face, where a film that grows is crowded and rough. Energies are electronic, with no zero-point energy unless they say so. The slab is Al32Ir32, with its lowest 32 atoms held, in a cell of 1.02 nm² by 25 Å, with a dipole correction. Its k-mesh is 2×2 shifted for structures and 3×3 for energies, which are extrapolated from a Gaussian smearing of 0.2 eV. Each energy had a search for lower electronic states. rev-vdW-DF2's also tested for a magnet, and the other methods have spin only where it found one. Wavenumbers are with the slab held still, so by the reduced mass the stretch of a bond to one of its atoms is too low, by up to about half where that atom is much the lighter. Reactants and products are each at their lowest found, and apart, from runs that aren't among those timed here. Atoms count as bonded within 1.22 times the sum of their covalent radii plus 0.1 Å, and hollows of different stacking aren't told apart.", "search": "The learned potential PET-MAD began 18 scans and 40 guesses with the bonds half made, and refined the lowest, which it also tried at 24 other places. Another learned potential climbed from 32 copies of the lowest tops. DFT tried 2 of the lowest paths, and a lower one may exist. Moves between sites and conformers are taken to be faster than the step. One calculator jumped between all these structures, which is the likely cause of any warning on its trajectory's energy.", "known_errors": ["Against 15 barriers of small molecules on Ru, Rh, Ir and NiAl, derived from measurements (three are those of functionals that match molecular beams, one of them RPBE), the mean absolute error was 0.41 eV (46% of the mean size) in rev-vdW-DF2, 0.50 (55%) in r²SCAN+rVV10, 0.35 (39%) in optB88-vdW and 0.16 (18%) in RPBE. On average rev-vdW-DF2 put the 7 from the gas 0.56 eV (77%) too low, the 5 splittings on the surface 0.29 eV (31%) too low and the 3 recombinations 0.28 eV (22%) too high. In rev-vdW-DF2, 29 differences between them of over 0.2 eV (0.87 on average) were 58% off, and 86% had the right sign. So rev-vdW-DF2 missed our pass mark (0.2 eV and 25%, with differences under 50% off and 85% right in sign). RPBE met it. Trends between faces are barely tested. No measured case had a halogen, a precursor or a large ligand, or was on Mo or a silicide.", "In all 26 whole reactions that were checked against tabulated enthalpies (of metal halides, carbonyls and RuO₄), all four methods put the way from the gaseous precursor to the film too far uphill, by a mean 1.6 to 1.9 eV a molecule (47% to 57% of the mean size). Their spread doesn't show this error, and how it's shared among the steps is unknown.", "A random 162 steps were searched again on PET-MAD alone, about three times as hard and from another seed. In rev-vdW-DF2 its top was over 0.1 eV lower (about 14% of a typical barrier) in 24, and that much higher in 11. Only 10 of the lower ones were converged saddles that lead to the products, and those were at most 0.5 eV lower.", "As a test of the program alone, VASP made r²SCAN+rVV10 single points on the same structures for 1099 steps of smaller fragments without spin. Its barriers differed from our DFT code's by a mean 0.004 eV (0.6% of their mean size), and by at most 0.03."], "outcome": "The top is a saddle that was converged on DFT's forces, with a negative curvature along its mode. DFT relaxations from its two sides gave the structures before and after it. Those could stop at 0.05 eV/Å, so either may be a shelf and no true minimum.", "top_above_the_reactants_eV": {"rev-vdW-DF2": 0.22, "r²SCAN+rVV10": 0.15, "optB88-vdW": 0.28, "RPBE": 0.29, "range": "0.14 eV, 60% of their mean size (0.13 eV without RPBE)"}, "reaction_energy_eV": {"rev-vdW-DF2": -0.39, "r²SCAN+rVV10": -0.37, "optB88-vdW": -0.41, "RPBE": -0.46, "range": "0.09 eV, 22% of their mean size (0.04 eV without RPBE)", "signs": "agree"}, "rates": {"about": "By transition-state theory, at kT/h over the highest in free energy of the top and the two sides, with no tunnelling, diffusion or count of equivalent paths. Where two fragments meet, a constant is per site, and is to be multiplied by both coverages. The adsorbate's atoms vibrate harmonically on a rigid slab, with imaginary modes and those under 50 cm⁻¹ raised to that, which understates the entropy of what is loosely bound.", "°C": [200, 300, 400], "forward": {"rev-vdW-DF2_zero_point_change_to_the_top_eV": -0.07, "rev-vdW-DF2_prefactor_over_the_top_at_300_°C_per_s": "4.5e+12", "log10_rate_constant_per_s": {"rev-vdW-DF2": [11.0, 11.3, 11.6], "r²SCAN+rVV10": [11.7, 11.9, 12.1], "optB88-vdW": [10.4, 10.8, 11.1], "RPBE": [10.2, 10.7, 11.0], "range": [1.5, 1.2, 1.1], "range_without_RPBE": [1.3, 1.1, 1.0]}}, "backward": {"rev-vdW-DF2_zero_point_change_to_the_top_eV": -0.05, "rev-vdW-DF2_prefactor_over_the_top_at_300_°C_per_s": "4.6e+11", "log10_rate_constant_per_s": {"rev-vdW-DF2": [5.7, 6.8, 7.5], "r²SCAN+rVV10": [6.7, 7.6, 8.2], "optB88-vdW": [4.9, 6.1, 7.0], "RPBE": [4.3, 5.6, 6.5], "range": [2.4, 2.0, 1.7], "range_without_RPBE": [1.8, 1.5, 1.2]}}}, "in_rev-vdW-DF2": {"apart": {"Al(CH3)2*": "Al to 2 Al and 2 Ir; C to 1 Ir", "Al(CH3)*": "Al to 2 Al and 2 Ir", "CH3*": "C to 1 Ir"}, "along_the_path": {"before": {"eV_against_the_top_on_the_structures_mesh": -0.27, "parting_Al1–C2_Å": 2.52, "bonded": "Al to 2 Al and 2 Ir; C to 1 Ir"}, "top": {"eV_against_the_top_on_the_structures_mesh": 0.0, "parting_Al1–C2_Å": 3.54, "bonded": "Al to 2 Al and 2 Ir; C to 1 Al and 1 Ir"}, "after": {"eV_against_the_top_on_the_structures_mesh": -0.73, "parting_Al1–C2_Å": 4.68, "bonded": "Al to 2 Al and 2 Ir; C to 1 Ir"}}, "at_the_top": {"bonds_to_the_slab_Å": {"Al1–Ir(s)": [2.38, 2.56], "Al1–Al(s)": [2.89, 2.94], "C2–Ir(s)": [2.33], "C2–Al(s)": [2.33]}, "own_bonds_Å": {"C2–H3": 1.11, "C2–H4": 1.1, "C2–H5": 1.13, "Al1–C6": 1.96, "C6–H7": 1.1, "C6–H8": 1.1, "C6–H9": 1.1}, "bader_charge_e": 0.85, "bader_charges_e": {"Al1": 1.92, "C2": -0.48, "H3": 0.01, "H4": 0.04, "H5": 0.05, "C6": -0.74, "H7": 0.02, "H8": 0.01, "H9": 0.01}, "work_function_eV": {"clean": 5.22, "with_it": 4.47}, "d_band_centre_of_the_bonded_atoms_when_clean_eV": -1.69, "largest_move_of_a_slab_atom_Å": 0.19, "wavenumbers_cm-1": "173i 39 55 90 152 169 185 270 294 360 446 618 636 648 657 1159 1171 1283 1382 1392 1395 2672 2886 2932 3005 3008 3018", "structure_Å": "Al1 0.00 0.00 1.82; C2 -2.60 -2.40 1.68; H3 -3.44 -1.81 2.08; H4 -1.71 -2.16 2.28; H5 -2.83 -3.48 1.94; C6 -0.18 -0.16 3.76; H7 0.67 0.32 4.26; H8 -1.10 0.35 4.10; H9 -0.23 -1.21 4.09; Al(s) -1.94 1.11 -0.09; Al(s) 1.64 -1.42 -0.09; Ir(s) 0.72 1.09 -0.17; Ir(s) -1.02 -1.41 -0.06; Al(s) -3.69 -1.32 -0.07; Ir(s) -2.65 -3.79 -0.18"}}, "run_times": ["a search for a fragment's poses with the learned potential PET-MAD (73 atoms): 284 s on 16 vCPUs (AMD EPYC).", "a search for a step's saddles with the learned potential PET-MAD (73 atoms): 601 s on 16 vCPUs (Intel Xeon).", "rev-vdW-DF2 search for a saddle and its ends in our DFT code, with the learned potential PET-MAD choosing the steps (73 atoms): 2,952 s on 16 vCPUs (Intel Xeon).", "rev-vdW-DF2 relaxation of a slab in our DFT code (64 atoms): 18 s on 16 vCPUs (AMD EPYC).", "rev-vdW-DF2 single point on a slab in our DFT code, with a search for lower electronic states, 3 runs (64 to 73 atoms): 13 to 161 s each on 16 vCPUs (AMD EPYC).", "r²SCAN+rVV10 single point on a slab in our DFT code, with a search for lower electronic states, 2 runs (64 to 73 atoms): 79 to 162 s each on 16 vCPUs (AMD EPYC, Intel Xeon).", "optB88-vdW single point on a slab in our DFT code, with a search for lower electronic states, 2 runs (64 to 73 atoms): 30 to 117 s each on 16 vCPUs (AMD EPYC, Intel Xeon).", "RPBE single point on a slab in our DFT code, with a search for lower electronic states, 2 runs (64 to 73 atoms): 19 to 30 s each on 16 vCPUs (AMD EPYC).", "searches for saddles and their ends with a learned potential, and not DFT (73 atoms): 21 s on one shared H100.", "rev-vdW-DF2 force constants of an adsorbate by finite differences in our DFT code, 2 runs (73 atoms): 409 to 550 s each on 16 vCPUs (AMD EPYC, Intel Xeon)."]}